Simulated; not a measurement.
{"subject": "In₂O₃ with Si on 6.25% of the In sites (1.9×10²¹ cm⁻³)", "series": ["Dopants on 6.25% of the In sites of In₂O₃ (1.9×10²¹ cm⁻³)", "Si on In in In₂O₃"], "host": {"name": "In₂O₃", "space_group": "Ia-3", "conventional_vectors_ang": {"a": [0.0, 0.0, -10.157], "b": [0.0, 10.157, 0.0], "c": [10.157, 0.0, 0.0]}, "about": "Its lattice was relaxed beforehand in our DFT code, with r²SCAN.", "conduction_edge_at": "Γ", "valence_edge_at": "0.19 of the way from Γ to H"}, "cell": {"about": "One neutral dopant in a periodic cell with the undoped lattice, so the dopants form an ordered array, all of them substitutional, with no pairs, clusters or compensating defects. It doesn't show whether so much can be dissolved, or how much of it would be active in a real sample. In particular, one neutral dopant can't form a negative DX centre by taking another's electron.", "formula": "In15O24Si", "nearest_dopants_apart_ang": 8.8, "vectors_ang": [[-5.078, 5.078, 5.078], [5.078, -5.078, 5.078], [5.078, 5.078, -5.078]]}, "structure": {"method": "r²SCAN in VASP 6.6.1 (our patched build), on a k-mesh of 3×3×3, through Γ, with our own optimiser. PBEsol first relaxed 12 starts with no symmetry in a cell of 80 atoms: the dopant on each of the 2 distinct sites, and on the best one or two, with its neighbours moved out or in, with a bond broken in either of two ways, and shaken. r²SCAN then relaxed the lowest few there, each with the symmetry that it nearly had, and the best once more with no symmetry and a bond stretched. The lowest, and up to three others that might be lower at this concentration, were then relaxed in this cell. A form with less symmetry is taken only if it's lower by about 0.03 eV. In r²SCAN, a dopant whose valence differs from the replaced atom's began with a moment, and unless one is given lost it, or was lower without it. A hybrid's own relaxation, which wasn't run, might trap a carrier that this leaves free.", "site": "In 8b, beside 6 O", "point_group": "-3", "keeps_the_site's_symmetry": true, "dopant's_move_ang": 0.0, "bonds_ang": ["O 1.860", "O 1.860", "O 1.860", "O 1.860", "O 1.860", "O 1.860"], "the_replaced_atom's_bonds_ang": ["O 2.183", "O 2.183", "O 2.183", "O 2.183", "O 2.183", "O 2.183"], "atoms_near_the_dopant_ang": ["Si 0.000 0.000 0.000", "O 0.726 -1.208 -1.214", "O -0.726 1.208 1.214", "O -1.214 0.726 -1.208", "O 1.214 -0.726 1.208", "O -1.208 -1.214 0.726", "O 1.208 1.214 -0.726", "In 2.148 0.064 -2.491", "In -2.148 -0.064 2.491", "In -2.491 2.148 0.064", "In 2.491 -2.148 -0.064", "In 0.064 -2.491 2.148", "In -0.064 2.491 -2.148", "In 2.844 0.013 2.491", "In -2.844 -0.013 -2.491", "In 2.491 2.844 0.013", "In -2.491 -2.844 -0.013", "In 0.013 2.491 2.844", "In -0.013 -2.491 -2.844", "O -0.950 -3.695 -1.367", "O 0.950 3.695 1.367", "O -1.367 -0.950 -3.695", "O 1.367 0.950 3.695", "O -3.695 -1.367 -0.950", "O 3.695 1.367 0.950", "O 0.962 1.451 -3.685", "O -0.962 -1.451 3.685", "O -3.685 0.962 1.451", "O 3.685 -0.962 -1.451", "O 1.451 -3.685 0.962", "O -1.451 3.685 -0.962"], "other_forms": [{"energy_over_it_eV": 0.07, "site": "In 24d, beside 6 O", "point_group": "2", "keeps_the_site's_symmetry": true, "dopant's_move_ang": 0.34, "bonds_ang": ["O 1.688", "O 1.688", "O 1.695", "O 1.695", "O 2.704", "O 2.704"]}], "notes": ["Another site or form lies close, and the other methods might prefer it."]}, "lattice_strain": {"method": "r²SCAN in VASP 6.6.1 (our patched build): the doped cell's stress, less the undoped cell's and corrected for the plane waves' cutoff and the forces left on its atoms, over the host's stiffness. This is the strain that would free the cell, to first order, averaged over the dopant's orientations. It includes the free carriers' own effect. The bands below are at the undoped lattice, and the gap's further change is the undoped host's under this strain, in r²SCAN.", "known_error": "Against measured lattices, for 17 dopants in Si, Ge, diamond, GaAs, GaSb and two oxides, the median error in the strain over the dopants' density was 0.25 Å³, or 9%, with every sign right, which passed our check. In those oxides, Nb's in SrTiO₃ was 1% too large, and Sn's in In₂O₃ 37% too small. It has no layered host.", "mean_linear_strain_percent": -0.704, "linear_strain_over_the_dopants'_density_ang3": -3.69, "gap's_further_change_eV": 0.12}, "bands": {"method": "Each method is a self-consistent run in VASP 6.6.1 (our patched build) on the structure above, with a Gaussian smearing of 0.08 eV and no spin–orbit coupling. Our own script unfolds its orbitals by projecting them on the host's Bloch states. A doped cell's band edge is where most of the weight of the host's edge state has gone, so the dopant's own states may lie in the gap beyond it. Where the dopant splits degenerate states, an edge or valley is the mean of those that fold onto one k-point of the cell. Changes are from the same cell with no dopant, and an edge's own shift is against the mean potential at the cores of the host's atoms beyond the dopant's neighbours. A share on an atom is that of the weight within all the atoms' spheres. Carriers count as free where over half of their orbital (or 35%, if that gives a whole number of them) lies on the host's few states nearest the edge, or nearly all on its nearest dozen, and the edge itself holds some. Two filled orbitals that share one such state evenly count as one. The plane waves reach 430 eV, with the PAW files In_d_GW, O_GW and Si_GW. The undoped host's Fermi surface for that many carriers comes from fine k-meshes of its primitive cell, in the same method, at 0 K, and gives the rigid bands' values. The unfolded band's shift and slope at one pair of k-points then give the values with the dopant, and those with the same carriers in a uniform background in its place. Those points lie away from the array's Bragg planes, on HSE06's surface for the nearest of 0.5, 1, 2 or 3 carriers in the cell. An ordered array also slows an orbital just by mixing in the host's states that it folds nearby, as a random alloy wouldn't. So the slope is divided by that which the same mixture of up to 14 of the nearest would have in the rigid bands. The Fermi level and the edges keep the array's repulsion between those states, except among nearly level ones, whose mean is taken. The optical mass is ne²/ε₀ωp², with ωp unscreened, so a measured plasma edge lies lower by about √ε∞. It has no enhancement by phonons. None of these functionals has the carriers' dynamical screening, which narrows a real doped crystal's gap, and only the hybrid has part of their exchange. The absorption edge is the lowest vertical transition that the carriers don't block, whether or not it's allowed, with no excitons or band tails. The band that holds no carriers is taken to shift as its edge does. Levels are from the doped cell's valence edge, and their ranges are over the k-points that were run. The dopant's own are the states with over a quarter of their weight on it, within the energies that were looked at.", "known_error": "The masses missed our check against measured plasma energies: for 10 pairs of host and dopant, HSE06's median error was 32%, and the meta-GGAs' 19 to 34%. In HSE06, Mo in In₂O₃ got no mass, and counts as a miss. P in Ge was within 1%, Sn in In₂O₃ about 10% too light, C in GaAs 45% too heavy, and Nb in SrTiO₃ 65% too light. Two labs' masses for Al in ZnO themselves differ by a factor of 1.8. The rise of the absorption edge, or of the Fermi level over the valence edge, missed our check: for 10 donors in oxides and GaN, HSE06's was always above the measured one, by a median of 0.24 eV, or 82%, and the meta-GGAs' by 0.23 to 0.29 eV. It had the right order in 39 of the 41 pairs of one lab's samples that differ by over 0.05 eV. The gap's narrowing by carriers missed our check: for Si in β-Ga₂O₃ and Zn in GaAs, HSE06 gave only about 12% of that inferred from measurements, and the meta-GGAs about 5%. In our tests on F in ZnO and Al in Si, a cutoff of 620 eV with finer grids moved the meta-GGAs' change of gap, Fermi level and mass by at most 1%. For Al in 54 atoms of Si, a finer k-mesh moved HSE06's by 3%, 1% and under 1%. The array's shape matters. For 147 dopants in two shapes of cell, scaled to one concentration, r²SCAN's change of gap differed by a median of 0.012 eV (28% of it), and for one in ten by over 0.04 eV, or more than its own size. Between two shapes of cell, for 120 donors and acceptors in r²SCAN, the dopant's effect on the Fermi level differed by a median of 0.006 eV (2% of its depth), and for one in ten by over 0.04 eV (9%). Its effect on the mass differed by under 4% of the mass for nine in ten.", "HSE06, a screened hybrid": {"k_mesh": "2×2×2, shifted off Γ", "spin": "It was run without spin.", "outcome": "Each dopant gives 1 free electron to the host's conduction band, or 1.9×10²¹ cm⁻³.", "undoped_gap_eV": 2.587, "gap_change_eV": -0.294, "conduction_edge": {"shift_eV": -0.282, "weight_kept_percent": 97, "on_the_dopant_percent": 2.1}, "valence_edge": {"shift_eV": 0.012, "weight_kept_percent": 78, "on_the_dopant_percent": 0.1, "split_between": [{"shift_eV": -0.292, "weight_percent": 10}, {"shift_eV": -0.094, "weight_percent": 12}, {"shift_eV": 0.06, "weight_percent": 31}, {"shift_eV": 0.103, "weight_percent": 26}]}, "free_electrons": {"with_the_dopant": {"fermi_level_above_the_conduction_edge_eV": 1.748, "fermi_level_above_the_valence_edge_eV": 4.041, "absorption_edge's_rise_eV": 1.475, "optical_mass_in_electron_masses": 0.441, "unscreened_plasma_energy_eV": 2.44}, "undoped_in_a_uniform_background": {"gap_change_eV": -0.203, "fermi_level_above_the_conduction_edge_eV": 1.774, "absorption_edge's_rise_eV": 1.592, "optical_mass_in_electron_masses": 0.427, "unscreened_plasma_energy_eV": 2.48}, "undoped_with_rigid_bands": {"fermi_level_above_the_conduction_edge_eV": 1.708, "absorption_edge's_rise_eV": 1.73, "optical_mass_in_electron_masses": 0.44, "unscreened_plasma_energy_eV": 2.45, "states_at_the_fermi_level_per_eV_cm3": 2.3e+21}}, "band_at_the_fermi_surface": {"slope_over_the_undoped_band's": 1.0, "with_only_the_seven_nearest_put_down_to_the_array": 1.0, "with_the_array's_own_slowing": 0.99, "weight_kept_percent": 93, "on_the_dopant_percent": 1.3, "mostly_in_its_shell": "s", "on_the_replaced_atom_when_undoped_percent": 3.4}, "impurity_bands_in_the_gap": [{"mean_eV": 0.06, "range_eV": [0.0, 0.11], "filled_percent": 100, "on_the_dopant_percent": 0, "on_its_neighbours_percent": 54, "can_hold_electrons": 2}], "energies_looked_at_eV": [-1.1, 5.8]}, "r²SCAN, a meta-GGA": {"k_mesh": "5×5×5, through Γ", "spin": "It was run without spin.", "outcome": "Each dopant gives 1 free electron to the host's conduction band, or 1.9×10²¹ cm⁻³.", "undoped_gap_eV": 1.647, "gap_change_eV": -0.126, "conduction_edge": {"shift_eV": -0.121, "weight_kept_percent": 97, "on_the_dopant_percent": 1.9}, "valence_edge": {"shift_eV": 0.005, "weight_kept_percent": 77, "on_the_dopant_percent": 0.1, "split_between": [{"shift_eV": -0.287, "weight_percent": 11}, {"shift_eV": -0.094, "weight_percent": 13}, {"shift_eV": 0.058, "weight_percent": 33}, {"shift_eV": 0.113, "weight_percent": 20}]}, "free_electrons": {"with_the_dopant": {"fermi_level_above_the_conduction_edge_eV": 1.676, "fermi_level_above_the_valence_edge_eV": 3.197, "absorption_edge's_rise_eV": 1.572, "optical_mass_in_electron_masses": 0.478, "unscreened_plasma_energy_eV": 2.35}, "undoped_in_a_uniform_background": {"gap_change_eV": -0.041, "fermi_level_above_the_conduction_edge_eV": 1.702, "absorption_edge's_rise_eV": 1.682, "optical_mass_in_electron_masses": 0.462, "unscreened_plasma_energy_eV": 2.39}, "undoped_with_rigid_bands": {"fermi_level_above_the_conduction_edge_eV": 1.691, "absorption_edge's_rise_eV": 1.713, "optical_mass_in_electron_masses": 0.462, "unscreened_plasma_energy_eV": 2.39, "states_at_the_fermi_level_per_eV_cm3": 2.4e+21}, "rigid_bands'_change_with_spin_orbit_coupling": {"fermi_level's_depth_eV": -0.002, "optical_mass_percent": 0}}, "band_at_the_fermi_surface": {"slope_over_the_undoped_band's": 0.97, "with_only_the_seven_nearest_put_down_to_the_array": 0.97, "with_the_array's_own_slowing": 0.96, "weight_kept_percent": 93, "on_the_dopant_percent": 1.1, "mostly_in_its_shell": "s", "on_the_replaced_atom_when_undoped_percent": 3.5}, "impurity_bands_in_the_gap": [{"mean_eV": 0.07, "range_eV": [0.0, 0.14], "filled_percent": 100, "on_the_dopant_percent": 0, "on_its_neighbours_percent": 60, "can_hold_electrons": 2}], "energies_looked_at_eV": [-1.0, 5.0]}, "TASK, a meta-GGA made for band gaps": {"k_mesh": "5×5×5, through Γ", "spin": "It was run without spin.", "outcome": "Each dopant gives 1 free electron to the host's conduction band, or 1.9×10²¹ cm⁻³.", "undoped_gap_eV": 2.665, "gap_change_eV": -0.183, "conduction_edge": {"shift_eV": -0.183, "weight_kept_percent": 97, "on_the_dopant_percent": 1.9}, "valence_edge": {"shift_eV": 0.001, "weight_kept_percent": 79, "on_the_dopant_percent": 0.1, "split_between": [{"shift_eV": -0.288, "weight_percent": 12}, {"shift_eV": -0.095, "weight_percent": 13}, {"shift_eV": 0.062, "weight_percent": 33}, {"shift_eV": 0.113, "weight_percent": 22}]}, "free_electrons": {"with_the_dopant": {"fermi_level_above_the_conduction_edge_eV": 1.579, "fermi_level_above_the_valence_edge_eV": 4.061, "absorption_edge's_rise_eV": 1.421, "optical_mass_in_electron_masses": 0.474, "unscreened_plasma_energy_eV": 2.36}, "undoped_in_a_uniform_background": {"gap_change_eV": -0.098, "fermi_level_above_the_conduction_edge_eV": 1.611, "absorption_edge's_rise_eV": 1.538, "optical_mass_in_electron_masses": 0.458, "unscreened_plasma_energy_eV": 2.4}, "undoped_with_rigid_bands": {"fermi_level_above_the_conduction_edge_eV": 1.593, "absorption_edge's_rise_eV": 1.618, "optical_mass_in_electron_masses": 0.46, "unscreened_plasma_energy_eV": 2.39, "states_at_the_fermi_level_per_eV_cm3": 2.4e+21}}, "band_at_the_fermi_surface": {"slope_over_the_undoped_band's": 0.97, "with_only_the_seven_nearest_put_down_to_the_array": 0.97, "with_the_array's_own_slowing": 0.96, "weight_kept_percent": 93, "on_the_dopant_percent": 1.1, "mostly_in_its_shell": "s", "on_the_replaced_atom_when_undoped_percent": 3.4}, "impurity_bands_in_the_gap": [{"mean_eV": 0.08, "range_eV": [0.0, 0.14], "filled_percent": 100, "on_the_dopant_percent": 0, "on_its_neighbours_percent": 59, "can_hold_electrons": 2}], "energies_looked_at_eV": [-1.0, 6.0]}, "LAK, a meta-GGA made for gaps and bonding": {"k_mesh": "5×5×5, through Γ", "spin": "It was run without spin.", "outcome": "Each dopant gives 1 free electron to the host's conduction band, or 1.9×10²¹ cm⁻³.", "undoped_gap_eV": 1.915, "gap_change_eV": -0.131, "conduction_edge": {"shift_eV": -0.118, "weight_kept_percent": 97, "on_the_dopant_percent": 2.0}, "valence_edge": {"shift_eV": 0.012, "weight_kept_percent": 77, "on_the_dopant_percent": 0.1, "split_between": [{"shift_eV": -0.272, "weight_percent": 12}, {"shift_eV": -0.082, "weight_percent": 14}, {"shift_eV": 0.068, "weight_percent": 33}, {"shift_eV": 0.124, "weight_percent": 19}]}, "free_electrons": {"with_the_dopant": {"fermi_level_above_the_conduction_edge_eV": 1.638, "fermi_level_above_the_valence_edge_eV": 3.423, "absorption_edge's_rise_eV": 1.527, "optical_mass_in_electron_masses": 0.477, "unscreened_plasma_energy_eV": 2.35}, "undoped_in_a_uniform_background": {"gap_change_eV": -0.014, "fermi_level_above_the_conduction_edge_eV": 1.66, "absorption_edge's_rise_eV": 1.665, "optical_mass_in_electron_masses": 0.461, "unscreened_plasma_energy_eV": 2.39}, "undoped_with_rigid_bands": {"fermi_level_above_the_conduction_edge_eV": 1.654, "absorption_edge's_rise_eV": 1.674, "optical_mass_in_electron_masses": 0.462, "unscreened_plasma_energy_eV": 2.39, "states_at_the_fermi_level_per_eV_cm3": 2.4e+21}}, "band_at_the_fermi_surface": {"slope_over_the_undoped_band's": 0.97, "with_only_the_seven_nearest_put_down_to_the_array": 0.97, "with_the_array's_own_slowing": 0.96, "weight_kept_percent": 93, "on_the_dopant_percent": 1.2, "mostly_in_its_shell": "s", "on_the_replaced_atom_when_undoped_percent": 3.5}, "impurity_bands_in_the_gap": [{"mean_eV": 0.08, "range_eV": [0.0, 0.14], "filled_percent": 100, "on_the_dopant_percent": 0, "on_its_neighbours_percent": 61, "can_hold_electrons": 2}], "energies_looked_at_eV": [-1.0, 5.3]}, "agreement": "The methods agree on the number of free carriers. At the undoped lattice the gap narrows in HSE06, r²SCAN, TASK and LAK. Against the rigid bands', the optical mass changes by no more than 8% in HSE06, r²SCAN, TASK and LAK."}, "run_times": ["PBEsol relaxation of a doped cell in VASP, 12 runs (80 atoms): 560 to 1,882 s each on 8 vCPUs (AMD EPYC, Intel Xeon).", "r²SCAN relaxation of a doped cell in VASP, 9 runs (80 atoms): 596 to 6,522 s each on 32 vCPUs (AMD EPYC).", "r²SCAN relaxation of a doped cell in VASP, 2 runs (40 atoms): 639 to 1,537 s each on 16 vCPUs (AMD EPYC).", "r²SCAN bands of the doped cell in VASP (40 atoms): 1,440 s on 16 vCPUs (AMD EPYC).", "r²SCAN stress of the doped cell in VASP (40 atoms): 1,169 s on 16 vCPUs (AMD EPYC).", "r²SCAN stress of the undoped cell in VASP (40 atoms): 1,062 s on 16 vCPUs (AMD EPYC).", "r²SCAN bands of the undoped cell in VASP (40 atoms): 1,130 s on 16 vCPUs (AMD EPYC).", "r²SCAN bands of the undoped cell with carriers in a uniform background in VASP (40 atoms): 519 s on 16 vCPUs (AMD EPYC).", "TASK bands of the doped cell in VASP (40 atoms): 2,132 s on 16 vCPUs (AMD EPYC).", "TASK bands of the undoped cell in VASP (40 atoms): 788 s on 16 vCPUs (AMD EPYC).", "TASK bands of the undoped cell with carriers in a uniform background in VASP (40 atoms): 1,267 s on 16 vCPUs (Intel Xeon).", "LAK bands of the doped cell in VASP (40 atoms): 1,482 s on 16 vCPUs (AMD EPYC).", "LAK bands of the undoped cell in VASP (40 atoms): 787 s on 16 vCPUs (AMD EPYC).", "LAK bands of the undoped cell with carriers in a uniform background in VASP (40 atoms): 1,095 s on 16 vCPUs (AMD EPYC).", "HSE06 bands of the doped cell in VASP (40 atoms): 1,000 s on 32 vCPUs (Intel Xeon).", "HSE06 bands of the undoped cell in VASP (40 atoms): 1,181 s on 32 vCPUs (AMD EPYC).", "HSE06 bands of the undoped cell with carriers in a uniform background in VASP (40 atoms): 1,150 s on 32 vCPUs (AMD EPYC)."]}